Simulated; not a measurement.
{"formula": "RbFeCl3", "space_group": "C2/c", "property": "relaxed structure and formation energy", "method": {"name": "r²SCAN+U (U = 2.5 eV on Fe)", "program": "dft", "known_error": "On oxides and halides with a U in our tests, it missed measured formation enthalpies by 0.03 eV per atom and volumes by 1% on average. Its competing phases and elements may have used one too. Put on one zero, their energies agreed within 0.13 meV per atom in nine of ten, but about one magnetic run in fifty ended in another state."}, "notes": ["A learned potential took the relaxation's first steps, and DFT finished it. No distortion of lower symmetry was looked for, except any that an order of spins or orbitals brings, so the crystal may be unstable against one.", "The hull is built from a list of measured and predicted phases of these elements, in the same method. Most of those were relaxed by a learned potential and then loosely by DFT, which in a few left the potential's cell as it was.", "The energies of the metals with a U, and of O₂, F₂ and Cl₂, each have a shift that is fitted to measured formation enthalpies.", "A label such as Cl1 counts that element's sites, in the structure's order.", "The formation energy is relative to bcc Rb, Fe's fitted energy and Cl₂'s fitted energy.", "Its gap is called direct or indirect in the zone of the magnetic cell, which is twice as large as the crystal's primitive cell and folds its bands.", "In our tests on five chlorides and bromides, the gap in r²SCAN with a U was up to 1.5 eV too narrow.", "r²SCAN+U can choose the wrong magnetic order, or give one to a crystal that really has none.", "With a U, an order of the d orbitals can distort a crystal far more than it really does."], "caution": "Some of these results are doubtful; see the notes after them.", "values": {"formation_energy_eV_per_atom": -1.667, "energy_above_hull_meV_per_atom": 0, "band_gap_eV": 3.02, "gap_is_direct": false, "least_direct_gap_eV": 3.04, "density_g_per_cm3": 3.13, "volume_Å3_per_atom": 26.31, "magnetic_order": "antiferromagnetic", "kind_of_order_is_decided_in_this_method": true, "net_moment_μB_per_formula_unit": 0.0, "dimensions_of_bonding": 3, "is_polar": false, "nearest_neighbours_Å": {"Fe–Cl": 2.44, "Rb–Cl": 3.53}, "neighbours": {"Rb": "12 Cl at 3.53 to 3.87 Å [RbCl₁₂ anticuboctahedron]", "Fe": "6 Cl (2 at 2.44, 2 at 2.51 and 2 at 2.53 Å) [FeCl₆ octahedron, angles 86 to 94°]", "Cl1": "2 Fe at 2.51 Å (74° apart) and 4 Rb (2 at 3.53 and 2 at 3.67 Å)", "Cl2": "2 Fe at 2.44 and 2.53 Å (75° apart) and 4 Rb at 3.53 to 3.87 Å"}, "shortest_distances_of_other_pairs_Å": {"Fe–Fe": 3.02}, "lowest_mixture_of_other_formulas": [{"formula": "Rb3Fe2Cl7", "space_group": "I4/mmm", "share_of_atoms": 0.8, "formation_energy_eV_per_atom": -1.758, "structure_is_by_analogy": true}, {"formula": "FeCl2", "space_group": "C2/m", "share_of_atoms": 0.2, "formation_energy_eV_per_atom": -1.209, "structure_is_from": "the Materials Project"}], "energy_above_that_mixture_meV_per_atom": -19}, "structure": {"cell": {"a": 7.06, "b": 12.34, "c": 6.044, "beta": 92.22}, "sites": [["Rb", "4e", 0, 0.3307, 0.25], ["Fe", "4a", 0, 0, 0], ["Cl", "4e", 0, 0.838, 0.25], ["Cl", "8f", 0.2425, 0.0796, 0.2731]], "relaxed_in": "r²SCAN+U (U = 2.5 eV on Fe)", "before_relaxation": {"source": "a calculated one from the Materials Cloud three-dimensional crystals database, as copied in the data set Massive Atomic Diversity", "space_group": "P6_3/mmc", "cell": {"a": 7.038, "c": 5.653}, "sites": [["Rb", "2c", "1/3", "2/3", 0.25], ["Fe", "2a", 0, 0, 0], ["Cl", "6h", 0.8373, 0.6746, 0.25]]}}, "notes_on_the_results": {"notes": ["The crystal's relaxation began in space group P6_3/mmc with 10 atoms in the primitive cell, and didn't keep that symmetry.", "Through its 6 Cl, Fe shares faces with 2 Fe. That count leaves out Rb.", "Another structure of this formula, one from the Materials Project in space group Cmmm, lies 21 meV per atom above the crystal.", "Occupations of the d shells' natural orbitals, out of 1 for each spin, with U = 2.5 eV on Fe: Fe, majority 1.00 × 5 and minority 0.99, 0.14, 0.09, 0.03 × 2.", "The electrons with a U may settle in several states, and this is the lowest that a search found in this cell. The orbitals with a U have less symmetry than the starting structure, and the atoms were free to follow."]}, "run_times": {"relaxation_and_ground_state": ["r²SCAN+U single point (10 atoms, 4×4×4 k-mesh, spin-polarised): 18 s on 4 vCPUs (AMD EPYC).", "r²SCAN+U search for the lowest filling of the orbitals, 3 runs (spin-polarised, light settings): from 38 s to 2.7 min (both of those: 10 atoms, 12 k-points) on 4 vCPUs (AMD EPYC), summing to 5.8 min.", "r²SCAN+U single point, 19 runs: from 8 s (10 atoms, 32 k-points, light settings) to 43 s (20 atoms, 12 k-points, spin-polarised, light settings) on 4 vCPUs (AMD EPYC), summing to 8.2 min.", "r²SCAN+U single point, 8 runs (spin-polarised): from 12 s (20 atoms, 24 k-points, light settings) to 33 s (20 atoms, 108 k-points, light settings) on 16 vCPUs, summing to 2.8 min.", "r²SCAN+U relaxation (10 atoms, 4×4×4 k-mesh, spin-polarised, 9 steps): 65 s on 4 vCPUs (AMD EPYC).", "r²SCAN+U relaxation, 5 runs (spin-polarised): from 14 s (10 atoms, 32 k-points, 5 steps) to 1.9 min (20 atoms, 96 k-points, 4 steps) on 16 vCPUs (AMD EPYC), summing to 3.8 min.", "r²SCAN+U single point with band energies, 2 runs (20 atoms, 96 k-points, spin-polarised): 63 s (bands at 51 k-points) and 2.0 min (bands at 106 k-points) on 16 vCPUs.", "Together these used 3.6 vCPU-hours."]}}